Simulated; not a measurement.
{"fragment": "HCHO", "formula": "CH2O", "covered_by": "PF3*, 4 in the cell, or 3.6 a nm²", "face": "Mo(110)", "about": "Part of a network of reactions for the thermal atomic layer deposition of Mo on itself. The slab was cut from the crystal at rev-vdW-DF2's lattice (a = 3.149 Å), and is 6.7 Å thick, with its lowest 50% of atoms held. In rev-vdW-DF2's tests of this slab with Cl, CO and an adatom, a finer k-mesh than the energies' moved an energy of adsorption by up to 0.03 eV (1.5%), a wider cell (where the site was the same) by 0.02 eV (0.8%), and more held layers by 0.02 eV (0.9%), where the percentages are of those energies' mean size. ", "method": "Plane-wave PAW DFT in our DFT code. rev-vdW-DF2 made the structures and vibrations, from starts that learned potentials proposed, and r²SCAN+rVV10, optB88-vdW and RPBE are single points on those structures. optB88-vdW is close kin to rev-vdW-DF2, so their agreement shows little. RPBE has no dispersion, so it binds large fragments too weakly, to the slab and to each other. A star marks what is adsorbed. Energies are electronic, with no zero-point energy unless they say so. PET-MAD ran with D3 dispersion. The slab is Mo64, with its lowest 32 atoms held, in a cell of 1.12 nm² by 22.5 Å, with a dipole correction. Its k-mesh is 2×2 shifted for structures and 3×3 for energies, which are extrapolated from a Gaussian smearing of 0.2 eV. Each energy had a search for lower electronic states. rev-vdW-DF2's also tested for a magnet, and the other methods have spin only where it found one. In a bond or a structure the slab's atoms are marked (s) and the layer's (l), and z is from the slab's highest atom under the layer alone. Atoms count as bonded within 1.22 times the sum of their covalent radii plus 0.1 Å, and hollows of different stacking aren't told apart. Wavenumbers are with the slab held still, so by the reduced mass the stretch of a bond to one of its atoms is too low, by up to about half where that atom is much the lighter. The layer is held still too, so the stretch of a heavy atom's bond to one of its light atoms can be several times too low. The layer's copies are spectators, and whatever the equation names is added to them. Every structure has that same count, which stay whole on the slab but are arranged anew, and its energy is taken against the layer alone, as its own search arranged it, which needn't be the lowest way. What is added can squeeze the spectators into the rest of a small cell, which can cost more than on a wide face at this coverage. Only a metal atom that is added, bare or in a complex, may bond to spectators, and not if one of its ligands is their like. Any other bond to one counts as another species, and so as another step. Whether such a layer would form, or last at a process's temperature, isn't tested here.", "the_layer_alone_in_rev-vdW-DF2": {"copies_by_their_bonds": {"P to 2 Mo": 4}}, "known_errors": ["Against 9 binding energies of H, O and small molecules on Ru, Rh and Ir, derived from measurements, the mean absolute error was 0.33 eV (29% of the mean size) in rev-vdW-DF2, 0.49 (43%) in r²SCAN+rVV10, 0.33 (29%) in optB88-vdW and 0.29 (25%) in RPBE. In rev-vdW-DF2, all of them were too strong. RPBE's error is mostly that of NH₃ and two alkanes, which it binds too weakly or not at all. In rev-vdW-DF2, 7 differences between them of over 0.2 eV (0.61 on average) were 25% off, and 100% had the right sign. So rev-vdW-DF2 missed our pass mark (0.2 eV and 25%, with differences under 50% off and 85% right in sign). Trends between faces are barely tested. No measured case had a halogen, a precursor or a large ligand, or was on Mo or a compound.", "That check is of clean faces. Among spectators only two values were checked, water's binding among O on Ru and CO's barrier to burning among O on Rh (with 0.44 of a layer, against the measured 0.5), and the mean absolute error was 0.18 eV (20% of the mean size) in rev-vdW-DF2, 0.33 (37%) in r²SCAN+rVV10, 0.18 (21%) in optB88-vdW and 0.27 (30%) in RPBE. These are too few for a pass.", "A lower arrangement may exist. A fragment that is no step's reactant has seldom had such a start.", "Of 161 random states and tops on covered faces, a search twice as long from another seed found one lower by over 0.1 eV for 29 (18%), by 1.12 eV at most, and only a higher one for 25. It found one for 1 of the 2 that had none.", "In 14 random cases with no spin in the narrower cells, VASP's r²SCAN+rVV10 gave the saddles' heights over their two ends within 0.008 eV of this program's on average (1.0% of their mean size), and 0.04 eV at worst."], "search": "The learned potential PET-MAD relaxed 72 starts, and then 32 changes to the lowest. Some were set aside, as it broke up (2 starts). Another learned potential relaxed the lowest again. DFT relaxed 5 of the proposed structures.", "reaction": "HCHO(g) → HCHO*", "its_energy_eV": {"covered": {"rev-vdW-DF2": -2.46, "r²SCAN+rVV10": -2.72, "optB88-vdW": -2.41, "RPBE": -1.59, "range": "1.13 eV, 49% of their mean size (0.31 eV without RPBE)", "signs": "agree"}, "clean": {"rev-vdW-DF2": -2.39, "r²SCAN+rVV10": -2.68, "optB88-vdW": -2.33, "RPBE": -1.57}}, "rise_from_the_clean_face_eV": {"rev-vdW-DF2": -0.07, "r²SCAN+rVV10": -0.04, "optB88-vdW": -0.08, "RPBE": -0.02, "range": "0.06 eV, of values near zero (0.04 eV without RPBE)", "signs": "too near zero to tell"}, "in_rev-vdW-DF2": {"bonded": "C to 3 Mo; H to 1 Mo; O to 2 Mo", "bonded_on_the_clean_face": "C to 3 Mo; H to 1 Mo; O to 2 Mo", "bonds_to_the_slab_Å": {"C1–Mo(s)": [2.3, 2.48, 2.49], "H2–Mo(s)": [2.09], "O4–Mo(s)": [2.07, 2.22]}, "own_bonds_Å": {"C1–H2": 1.15, "C1–H3": 1.1, "C1–O4": 1.44}, "bader_charge_e": -0.92, "bader_charges_e": {"C1": 0.0, "H2": 0.0, "H3": 0.1, "O4": -1.02}, "work_function_eV": {"the_layer_alone": 5.43, "with_it": 5.46}, "wavenumbers_cm-1": "174 223 322 398 451 559 838 1077 1144 1367 2485 2960", "to_the_nearest_spectators_Å": ["H3–F(l) 2.54", "H3–F(l) 2.87", "O4–F(l) 3.01"], "structure_Å": "C1 0.00 0.00 1.70; H2 -0.89 -0.66 1.98; H3 0.70 -0.12 2.54; O4 -0.49 1.35 1.62; Mo(s) -1.11 -0.96 -0.08; Mo(s) 1.58 -0.88 0.00; Mo(s) 0.74 1.65 -0.02; Mo(s) -2.00 1.68 0.03; F(l) 2.37 1.64 3.30; F(l) 3.20 -1.35 3.24; F(l) -0.47 4.24 2.47"}, "run_times": ["a search for a fragment's layers with the learned potential PET-MAD (100 atoms): 1,724 s on 16 vCPUs (AMD EPYC).", "anneals by molecular dynamics, and relaxations with a learned potential, and not DFT (80 atoms): 136 s on one shared H100.", "relaxations with a learned potential, and not DFT, 2 runs (80 to 84 atoms): 2 to 3 s each on one shared H100.", "rev-vdW-DF2 relaxation of a slab in our DFT code, 9 runs (80 to 84 atoms): 104 to 419 s each on 16 vCPUs (AMD EPYC, Intel Xeon).", "rev-vdW-DF2 single point on a slab in our DFT code, with a search for lower electronic states, 3 runs (80 to 84 atoms): 33 to 432 s each on 16 vCPUs (AMD EPYC).", "a search for a fragment's poses with the learned potential PET-MAD (68 atoms): 79 s on 16 vCPUs (AMD EPYC).", "a search for a fragment's poses among spectators with the learned potential PET-MAD (84 atoms): 565 s on 16 vCPUs (Intel Xeon).", "r²SCAN+rVV10 single point on a slab in our DFT code, with a search for lower electronic states, 2 runs (80 to 84 atoms): 118 to 234 s each on 16 vCPUs (AMD EPYC, Intel Xeon).", "optB88-vdW single point on a slab in our DFT code, with a search for lower electronic states, 2 runs (80 to 84 atoms): 39 to 82 s each on 16 vCPUs (AMD EPYC, Intel Xeon).", "RPBE single point on a slab in our DFT code, with a search for lower electronic states, 2 runs (80 to 84 atoms): 34 to 56 s each on 16 vCPUs (AMD EPYC).", "rev-vdW-DF2 force constants of an adsorbate by finite differences in our DFT code (84 atoms): 587 s on 16 vCPUs (Intel Xeon)."]}